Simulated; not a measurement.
{"guest": "Rh", "face": "TiN(100)", "about": "Rh in place of Ti, from the face inwards. That bears on whether it gathers at the face of a growing film of TiN, or is buried in it.", "method": "Plane-wave PAW DFT in VASP 6.6.1, with its usual datasets at 450 eV. rev-vdW-DF2 made the structures, from the proposals of the learned potential PET-MAD. RPBE, BEEF-vdW and r²SCAN+rVV10 are single points on those, with all lengths scaled to each one's own lattice. The face is an ideal one, in a small cell with no other defect, and energies are electronic unless they say otherwise. The slab is Ti48N48, 10.6 Å thick with its lowest 32 atoms held, in a cell of 0.72 nm² by 24.1 Å. Its k-mesh is 3×3 for structures and 4×4 shifted for energies, which are extrapolated from a Gaussian smearing of 0.2 eV, and have a dipole correction. The slab's runs have no spin, and each state was tested for a magnet from one start in rev-vdW-DF2. Against rev-vdW-DF2's, lengths are +1.1% in RPBE, +0.6% in BEEF-vdW, +0.0% in r²SCAN+rVV10. The guest is counted from solid Rh, and the atom that it replaces from solid Ti, which needn't be in equilibrium with this compound.", "search": "One Ti atom was replaced in each of 3 of its planes. At each site, PET-MAD relaxed 32 starts up to 1.5 Å off the site, and DFT the lowest one or two that stayed within 2.4 Å of it and left the other atoms on theirs. Any structure in which whole planes of the film had slid was set aside, even if lower, since these values are for the unfaulted film. The guest may be lower between the atoms, on top of the face, or where a neighbour has filled the site, none of which is sought here, and nor is any barrier.", "known_errors": ["Our check against measurements, mostly quoted ones, had only lone atoms in pure metals, with no halogen and only two on a lattice site. It added the interstitials' zero-point energies. For the deepest H's energy against the enthalpy of solution in the bulk, in 14 cases (H), rev-vdW-DF2 was off by a mean 0.11 eV (24% of their mean size), and by 21% in the changes between them, which met our mark. The first figure is 42% in RPBE, 52% in BEEF-vdW and 23% in r²SCAN+rVV10. For the face's state against the deepest, beside the enthalpy of segregation, in 15 cases (C, S, Si and H), rev-vdW-DF2 was off by a mean 0.29 eV (23% of their mean size), and by 56% in the changes between them, which missed our mark. The first figure is 25% in RPBE, 25% in BEEF-vdW and 30% in r²SCAN+rVV10. Those on a lattice site were off by 0.70 eV (50%) and 0.75 eV (79%), against measurements that we had marked beforehand as weak.", "In random samples, the differences between a case's states and tops moved by a mean 0.01 eV (1% of their mean size) and at most 0.10 eV, in 174 cases, with two more k-points each way in rev-vdW-DF2. Lone atoms' formation energies then moved by a mean 0.01 eV (1% of their mean size) and at most 0.14 eV, in 171 cases. The Bader charges' grid wasn't tested.", "Our DFT code, a second code with its own datasets, differed on the energies between states and tops by a mean 0.02 eV (1% of their mean size) and at most 0.14 eV, in 122 cases, and in r²SCAN+rVV10 by a mean 0.02 eV (1% of their mean size) and at most 0.15 eV, in 122 cases. It didn't repeat the formation energies.", "On lattice sites, a larger slab moved those differences in rev-vdW-DF2 by a mean 0.11 eV (13% of their mean size) and at most 0.53 eV, in 18 cases, and the formation energies by a mean 0.09 eV (5% of their mean size) and at most 0.59 eV, in 20 cases.", "Between the atoms, a larger slab moved those differences in rev-vdW-DF2 by a mean 0.08 eV (4% of their mean size) and at most 0.37 eV, in 9 cases, and the formation energies by a mean 0.05 eV (4% of their mean size) and at most 0.20 eV, in 9 cases.", "With three times the starts, on the same potential, 1 of 119 states and 1 of 15 tops were new or over 0.05 eV lower."], "sites": [{"site_under_the_outermost_atoms_Å": 0.2, "the_guest_lies": "in the site", "formation_energy_eV": {"rev-vdW-DF2": 4.69, "RPBE": 4.38, "BEEF-vdW": 4.42, "r²SCAN+rVV10": 4.66, "range": "0.31 eV, 7% of their mean size", "signs": "agree"}, "energy_over_that_at_4.2_Å_eV": {"rev-vdW-DF2": -1.1, "RPBE": -1.1, "BEEF-vdW": -1.14, "r²SCAN+rVV10": -1.16, "range": "0.06 eV, 5% of their mean size", "signs": "agree"}, "in_rev-vdW-DF2": {"move_off_the_site_Å": 0.25, "height_over_the_clean_face's_outermost_atoms_Å": 0.08, "nearest_neighbours_Å": {"N": [2.17, 2.17, 2.17, 2.17, 2.41], "Ti": [2.98, 2.98, 2.98, 2.98]}, "bader_charge_e": 0.51, "largest_move_of_a_film_atom_Å": 0.19, "it_and_its_neighbours_Å": "Rh 0.00 0.00 0.08; N 0.00 2.17 0.02; N -2.17 0.00 0.02; N 2.17 0.00 0.02; N 0.00 -2.17 0.02; N 0.00 0.00 -2.33; Ti 2.10 2.10 -0.14; Ti -2.10 2.10 -0.14; Ti -2.10 -2.11 -0.14; Ti 2.10 -2.11 -0.14"}}, {"site_under_the_outermost_atoms_Å": 2.2, "the_guest_lies": "in the site", "formation_energy_eV": {"rev-vdW-DF2": 5.39, "RPBE": 5.11, "BEEF-vdW": 5.17, "r²SCAN+rVV10": 5.43, "range": "0.32 eV, 6% of their mean size", "signs": "agree"}, "energy_over_that_at_4.2_Å_eV": {"signs": "agree"}, "in_rev-vdW-DF2": {"move_off_the_site_Å": 0.16, "height_over_the_clean_face's_outermost_atoms_Å": -2.04, "nearest_neighbours_Å": {"N": [2.14, 2.14, 2.14, 2.14, 2.31, 2.4], "Ti": [2.82, 2.82, 2.82, 2.82]}, "bader_charge_e": 0.51, "largest_move_of_a_film_atom_Å": 0.36, "it_and_its_neighbours_Å": "Rh 0.00 0.00 -2.04; N 2.14 0.00 -2.10; N 0.00 -2.14 -2.10; N 0.00 2.14 -2.10; N -2.14 0.00 -2.10; N 0.00 0.00 -4.35; N 0.00 0.00 0.36; Ti 0.00 -2.07 -0.12; Ti 2.07 0.00 -0.12; Ti -2.07 0.00 -0.12; Ti 0.00 2.07 -0.12"}}, {"site_under_the_outermost_atoms_Å": 4.2, "the_guest_lies": "in the site", "formation_energy_eV": {"rev-vdW-DF2": 5.79, "RPBE": 5.48, "BEEF-vdW": 5.55, "r²SCAN+rVV10": 5.82, "range": "0.34 eV, 6% of their mean size", "signs": "agree"}, "in_rev-vdW-DF2": {"move_off_the_site_Å": 0.16, "height_over_the_clean_face's_outermost_atoms_Å": -4.41, "nearest_neighbours_Å": {"N": [2.09, 2.15, 2.15, 2.15, 2.15, 2.5], "Ti": [2.89, 2.89, 2.89, 2.89, 3.01, 3.01, 3.01, 3.01]}, "bader_charge_e": 0.6, "largest_move_of_a_film_atom_Å": 0.23, "it_and_its_neighbours_Å": "Rh 0.00 0.00 -4.41; N 0.00 0.00 -6.49; N 0.00 2.15 -4.26; N -2.15 0.00 -4.26; N 2.15 0.00 -4.26; N 0.00 -2.15 -4.26; N 0.00 0.00 -1.91; Ti 2.12 0.00 -6.38; Ti -2.12 0.00 -6.38; Ti 0.00 2.12 -6.38; Ti 0.00 -2.12 -6.38; Ti 2.12 2.12 -4.22; Ti -2.12 2.12 -4.22; Ti -2.12 -2.12 -4.22; Ti 2.12 -2.12 -4.22"}}], "run_times": ["rev-vdW-DF2 single points on a crystal at several volumes in VASP, 3 runs (1 to 2 atoms): 361 to 539 s each on 16 vCPUs (AMD EPYC).", "RPBE single points on a crystal at several volumes in VASP, 3 runs (1 to 2 atoms): 28 to 63 s each on 16 vCPUs (AMD EPYC, Intel Xeon).", "BEEF-vdW single points on a crystal at several volumes in VASP, 3 runs (1 to 2 atoms): 242 to 542 s each on 16 vCPUs (AMD EPYC, Intel Xeon).", "r²SCAN+rVV10 single points on a crystal at several volumes in VASP, 3 runs (1 to 2 atoms): 82 to 160 s each on 16 vCPUs (AMD EPYC).", "a search with the learned potential PET-MAD, 4 runs (96 atoms): 50 to 66 s each on 16 vCPUs (AMD EPYC, Intel Xeon).", "rev-vdW-DF2 relaxation of a slab in VASP, with the learned potential PET-MAD choosing the steps, 5 runs (96 atoms): 2,217 to 4,215 s each on 16 vCPUs (AMD EPYC, Intel Xeon).", "rev-vdW-DF2 single point on a slab in VASP, with Bader's charges by critic2, 4 runs (96 atoms): 912 to 1,766 s each on 16 vCPUs (AMD EPYC, Intel Xeon).", "RPBE, BEEF-vdW and r²SCAN+rVV10 single points on a slab in VASP, 4 runs (96 atoms): 4,335 to 6,830 s each on 16 vCPUs (AMD EPYC, Intel Xeon).", "rev-vdW-DF2 test for spin in VASP, 4 runs (96 atoms): 3,384 to 24,157 s each on 16 vCPUs (AMD EPYC, Intel Xeon)."]}